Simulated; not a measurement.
{"formula": "Pd2ZrIn", "space_group": "Fm-3m", "property": "relaxed structure and ground state", "method": {"name": "LDA", "program": "dft", "in_general": "The crystal is relaxed with density functional theory in a plane-wave PAW code, using LDA, the local density approximation, with spin. DFT starts from a learned potential's guess (PET-MAD or PET-OMat) where that lies near the starting structure, and from the starting structure too where the guess goes far. A few collinear magnetic orders are tried wherever a moment survives, and the relaxation keeps the starting symmetry unless such an order lowers it. All this is at 0 K, for perfectly ordered crystals, without zero-point energy, spin–orbit coupling, a Hubbard U or long-range dispersion forces.", "caveats": ["Its PAW files were made for PBE, and in tests two programs' LDA formation energies typically differed by 0.01 eV per atom, and by 0.02 in oxides."]}, "structure": {"cell": {"a": 6.475}, "sites": [["Pd", "8c", 0.25, 0.25, 0.25], ["Zr", "4a", 0, 0, 0], ["In", "4b", 0.5, 0.5, 0.5]], "relaxed_in": "LDA", "starting_structure": "a calculated one from the Materials Cloud three-dimensional crystals database, as copied in the data set Massive Atomic Diversity", "before_relaxation": {"space_group": "Fm-3m", "cell": {"a": 6.531}, "sites": [["Pd", "8c", 0.25, 0.25, 0.25], ["Zr", "4a", 0, 0, 0], ["In", "4b", 0.5, 0.5, 0.5]]}}, "values": {"volume_Å3_per_atom": 16.96, "density_g_per_cm3": 10.25, "formation_energy_eV_per_atom": -0.746, "band_gap_eV": 0.0, "magnetic_order": "none"}, "notes_on_the_results": {"notes": ["Relaxed Pd₂ZrIn: space group Fm-3m, 4 atoms in the primitive cell, 16.96 Å³ per atom, 10.25 g/cm³", "Neighbours: Pd has 4 Zr at 2.80 Å, 4 In at 2.80 Å and 6 Pd at 3.24 Å. Zr has 8 Pd at 2.80 Å and 6 In at 3.24 Å. In has 8 Pd at 2.80 Å and 6 Zr at 3.24 Å.", "Formation energy: −0.746 eV per atom, from fcc Pd (space group Fm-3m), ω-Zr (space group P6/mmm; LDA puts this form 15 meV per atom lower than hcp Zr) and tetragonal In (space group I4/mmm).", "Magnetism: no moments. No lower state came from starting with parallel or opposed spins.", "Band gap (LDA): none, so it is a metal. The density of states at the Fermi level, averaged over about 0.1 eV, is 0.67 per eV per atom."]}, "run_times": {"this_calculation": ["LDA single point, 7 runs: from 3 s (4 atoms, 5×5×5 k-mesh, spin-polarised) to 5 s (8 atoms, 256 k-points, spin-polarised, light settings) on 4 vCPUs (AMD EPYC), summing to 25 s.", "LDA relaxation, 2 runs (4 atoms, 4 steps): 5 s (8×8×8 k-mesh) and 8 s (15×15×15 k-mesh) on 4 vCPUs (AMD EPYC).", "LDA single point with band energies (4 atoms, 9×9×9 k-mesh, bands at 108 k-points): 4 s on 4 vCPUs (AMD EPYC).", "Together these used 2.8 vCPU-minutes."]}}